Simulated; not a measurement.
{"formula": "Zr", "space_group": "P6/mmm", "property": "lattice thermal conductivity", "of": {"temperature_K": 300}, "method": {"name": "the phonons' Boltzmann equation with three-phonon, four-phonon and isotope scattering but none by electrons, and wave-like tunnelling between branches, on forces from r²SCAN", "program": "The DFT code, phono3py 4.13 and FourPhonon 1.3, with our own scripts for the force constants", "known_error": "In our test on six metals, against the lattice's part in published calculations that have the electrons' scattering, three came within 15% and three were about 2 to 4 times too high, and four carbides and nitrides that we checked for their high values were 4 to 9 times too high."}, "notes": ["The conductivity is a mean over directions, for the perfect lattice as it is at 0 K, whether or not that survives to this temperature.", "The force constants were fitted to the forces in 78 randomly displaced supercells.", "In r²SCAN the crystal has no gap, or one of under 0.1 eV. Heat that electrons carry, which is most of a good metal's, is left out, and so is their scattering of phonons. In our test, InAs, InSb and black phosphorus, whose calculated gaps are under 0.1 eV, came within 13% of their measured conductivities. Cu, TiC and θ-TaN came within 15% of the lattice's part in published calculations that have that scattering, but W was 4 times as high. Al was about 2 to 3.5 times as high as published even without it. TiN, HfN, TaC and NbC, which were checked for their high values, were 4 to 9 times as high as published lattice parts.", "The strongest bonds set the cubic forces' share, which says little of a loosely held atom.", "The carriers' medians are weighted by the heat that each mode carries, and that of the free path needn't be the product of the other two. These medians follow whichever modes still carry the heat, so more scattering can raise them.", "The carriers' speed along a direction is only its part that way, and the figures that name no direction are of the mean.", "Branches are counted from the lowest at each wavevector.", "The phonons' mesh has 5,625 wavevectors, and a listed mode's share of the heat is that of all its equivalent wavevectors together. The modes nearest Γ also stand for the longer waves that the mesh misses, so their shares, and those of the lowest frequencies, depend on the mesh.", "Tunnelling between branches is in the conductivity, and is left out of the shares of the heat and of the medians. Tunnelling isn't calculated again for any figure in grains, with one isotope or without four-phonon scattering.", "The grains' walls are taken to scatter every phonon.", "The heat capacity and the diffusivity too are the vibrations' alone.", "The supercells' electrons are smeared by 0.2 eV, which weakens any anomaly that comes from the Fermi surface.", "Wavevectors q are in the reciprocal axes of the conventional cell."], "values": {"conductivity_W_per_m_K": 11, "conductivity_by_axis_W_per_m_K": {"a": 8.2, "b": 8.2, "c": 18}, "isotopically_pure_conductivity_W_per_m_K": 13, "conductivity_in_100_nm_grains_W_per_m_K": 8.3, "lattice_thermal_diffusivity_mm2_per_s": 6.6, "isochoric_heat_capacity_MJ_per_m3_K": 1.73, "heat_carriers": {"median_free_path_nm": 29, "median_speed_km_per_s": 2.5, "median_lifetime_ps": 11, "percent_of_heat_capacity_that_carries_half_the_heat": 6.0}, "heat_carriers_along_the_best_direction": {"median_speed_km_per_s": 2.3, "median_lifetime_ps": 12, "percent_of_heat_capacity_that_carries_half_the_heat": 3.6}, "heat_carriers_along_the_worst_direction": {"median_speed_km_per_s": 1.8, "median_lifetime_ps": 9.4, "percent_of_heat_capacity_that_carries_half_the_heat": 2.7}, "frequency_below_which_heat_is_carried_cm-1": {"50%": 114, "90%": 155}, "percent_of_heat_by_frequency_cm-1": {"0 to 20": 3, "20 to 40": 11, "40 to 60": 9, "60 to 80": 8, "80 to 100": 8, "100 to 120": 14, "120 to 140": 24, "140 to 160": 14, "160 to 180": 6, "over 180": 2}, "percent_of_heat_by_branch": {"1": 9, "2": 15, "3": 20, "4": 13, "5": 16, "6": 14, "7 to 9": 13}, "modes_that_carry_the_most_heat": [{"branch": 3, "at": "q = (1/15, 0, 0)", "equivalent_wavevectors": 6, "frequency_cm-1": 25, "speed_km_per_s": 5.0, "lifetime_ps": 75, "percent_of_heat": 2.0}, {"branch": 3, "at": "q = (1/15, 0, 1/25)", "equivalent_wavevectors": 12, "frequency_cm-1": 32, "speed_km_per_s": 4.7, "lifetime_ps": 47, "percent_of_heat": 1.9}, {"branch": 3, "at": "q = (0, 0, 1/25)", "equivalent_wavevectors": 2, "frequency_cm-1": 24, "speed_km_per_s": 5.6, "lifetime_ps": 150, "percent_of_heat": 1.5}, {"branch": 3, "at": "q = (1/15, 0, 2/25)", "equivalent_wavevectors": 12, "frequency_cm-1": 50, "speed_km_per_s": 5.0, "lifetime_ps": 41, "percent_of_heat": 1.4}, {"branch": 2, "at": "q = (1/15, 0, 1/25)", "equivalent_wavevectors": 12, "frequency_cm-1": 22, "speed_km_per_s": 3.2, "lifetime_ps": 73, "percent_of_heat": 1.3}, {"branch": 1, "at": "q = (1/15, 0, 0)", "equivalent_wavevectors": 6, "frequency_cm-1": 13, "speed_km_per_s": 2.5, "lifetime_ps": 160, "percent_of_heat": 1.0}, {"branch": 2, "at": "q = (1/15, 0, 0)", "equivalent_wavevectors": 6, "frequency_cm-1": 13, "speed_km_per_s": 2.6, "lifetime_ps": 110, "percent_of_heat": 0.8}, {"branch": 1, "at": "q = (1/15, 0, 1/25)", "equivalent_wavevectors": 12, "frequency_cm-1": 17, "speed_km_per_s": 2.5, "lifetime_ps": 64, "percent_of_heat": 0.7}], "heat_capacity_weighted_anharmonic_linewidth_percent_of_frequency": 1.3, "cubic_forces_at_classical_thermal_displacements_percent_of_harmonic": 13, "four_phonon_percent_of_heat_carrying_phonons_scattering": 8, "tunnelling_percent_of_conductivity": 1}, "measured": ["Measured on Zr (P63/mmc): thermal conductivity 22 W/(m K) (273 K).", "Measured on Zr (α, hcp, P63/mmc): thermal conductivity 22 W/(m K) (298 K).", "Measured on Zr (hcp, P63/mmc): thermal conductivity 21 W/(m K) (298 K).", "Measured on Zr (P63/mmc): thermal conductivity 23.7 W/(m K).", "Measured on Zr (α, P63/mmc): thermal conductivity 22.7 W/(m K) (293 K).", "Measured on Zr (P63/mmc): thermal conductivity 0.23 W/(cm K) (273 K).", "Measured on Zr (α, P63/mmc): thermal conductivity 22.7 W/(m K) (300 K)."], "structure": {"cell": {"a": 5.039, "c": 3.157}, "sites": [["Zr", "1a", 0, 0, 0], ["Zr", "2d", "1/3", "2/3", 0.5]], "relaxed_in": "r²SCAN", "starting_structure": "a calculated one from the Materials Cloud three-dimensional crystals database, as copied in the data set Massive Atomic Diversity"}, "ground_state": {"method": "r²SCAN", "program": "dft", "energy_above_hull_meV_per_atom": 0, "magnetic_order": "none"}, "notes_on_the_results": {"notes": ["The conductivity would be 10% higher without four-phonon scattering, and 4% lower in the relaxation-time approximation.", "Our own correction for the longest sound waves, which phono3py's mesh samples poorly, gives 4% of the conductivity.", "A separate calculation of its harmonic spectrum, by frozen waves, found no imaginary mode at its own wavevectors."]}, "run_times": {"this_property": ["Drawing of randomly displaced supercells: 1 s on 4 vCPUs (Intel Xeon).", "r²SCAN single point, 76 runs: from 8 s (18 atoms, 45 k-points) to 48 s (30 atoms, 72 k-points) on 16 vCPUs, summing to 25 min.", "r²SCAN single point, 6 runs: from 26 s (18 atoms, 36 k-points) to 29 s (21 atoms, 3×3×3 k-mesh) on 4 vCPUs (AMD EPYC), summing to 2.7 min.", "phono3py and FourPhonon, phonon Boltzmann transport with three-phonon scattering and randomly sampled four-phonon processes, after a fit of force constants to given forces (3 atoms, 5,625 three-phonon q-points): 4.5 min on 16 vCPUs (Intel Xeon).", "Together these used 8.1 vCPU-hours."]}}